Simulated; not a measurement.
{"formula": "Ba2Ni(PO4)2", "space_group": "P2_1/c", "property": "a calculation that gave no result", "of": {"calculation": "magnetocrystalline anisotropy", "settings": {"functional": "r2SCAN", "self-consistent": false}}, "method": {"name": "magnetocrystalline anisotropy, for the crystal as relaxed in r²SCAN+U (U = 2.4 eV on Ni)", "program": "dft"}, "notes": ["The remaining notes are on the crystal's structure and ground state.", "In our tests on oxides of divalent Mn or Ni, the gap in r²SCAN with a U was mostly too narrow, by up to 1.8 eV.", "r²SCAN+U can choose the wrong magnetic order, or give one to a crystal that really has none."], "structure": {"cell": {"a": 5.325, "b": 8.826, "c": 16.908, "beta": 107.63}, "sites": [["Ba", "4e", 0.029, 0.1536, 0.2699], ["Ba", "4e", 0.1786, 0.7044, 0.981], ["Ni", "4e", 0.4081, 0.0105, 0.1335], ["P", "4e", 0.1902, 0.0851, 0.9214], ["P", "4e", 0.4185, 0.113, 0.6665], ["O", "4e", 0.0946, 0.6349, 0.6265], ["O", "4e", 0.2269, 0.0848, 0.0141], ["O", "4e", 0.2433, 0.0291, 0.5892], ["O", "4e", 0.2407, 0.5711, 0.3873], ["O", "4e", 0.2921, 0.6141, 0.8335], ["O", "4e", 0.3095, 0.2233, 0.1666], ["O", "4e", 0.3874, 0.1939, 0.8999], ["O", "4e", 0.3918, 0.0315, 0.7447]], "relaxed_in": "r²SCAN+U (U = 2.4 eV on Ni)", "starting_structure": "a measured one from the Crystallography Open Database"}, "ground_state": {"method": "r²SCAN+U", "program": "dft", "energy_above_hull_meV_per_atom": 19, "magnetic_order": "antiferromagnetic"}, "notes_on_the_results": {"notes": ["The anisotropy is not settled, since the spins' response to spin–orbit coupling comes out unstable. An unstable response may be the method's fault, or the calculated collinear order may be no minimum."]}, "run_times": {"this_calculation": ["r²SCAN single point with force-theorem magnetic anisotropy, stopped by an error, 2 runs (104 atoms, 9 k-points, spin-polarised): 6.7 to 8.2 min each on 16 vCPUs (AMD EPYC).", "r²SCAN single point with force-theorem magnetic anisotropy, stopped by an error (104 atoms, 9 k-points, spin-polarised): 7.2 min on 32 vCPUs (AMD EPYC).", "Together these used 7.8 vCPU-hours."]}}